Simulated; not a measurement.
{"material": "Zn₀.₁₈₇₅Cd₀.₈₁₂₅Se/GaSb on GaSb(110)", "family": "junctions between semiconductors of different families", "design": {"substrate": "GaSb", "face": "110", "first": "Zn0.1875Cd0.8125Se", "second": "GaSb"}, "junction": "Zn₀.₁₈₇₅Cd₀.₈₁₂₅Se/GaSb on GaSb(110)", "substrate": "GaSb", "face": "110", "method": "VASP. Each layer is strained to the substrate's lattice and relaxed in r²SCAN+rVV10. Its band edges are HSE06's, plus the shift that spin–orbit coupling gives the valence edge in r²SCAN. A superlattice of the two, relaxed in r²SCAN, lines them up. An alloy's conduction edge is the centre of its lowest unfolded valley. Its valence edge comes from the centre of its cell's three top levels, split again by the standard three-band formula, with its parents' calculated splitting under this strain and the cell's own strength of spin–orbit coupling.", "check_against_measurements": {"summary": "Against 14 measured junctions between families, the barrier for holes missed by 0.38 eV on average and by up to 0.75. Ten have germanium or its tin alloy as one side, six of them from one laboratory, and all ten steps came out too large in size. Only two join a III–V to a II–VI, and both came out about 0.2 eV too small. The other two, with silicon and copper chloride, came out 0.6 eV too small, and silicon-rich layers were left out of these rules after that was seen. Ten were measured on (001), where the offset depends on the interface's make-up, and all were calculated on (110). Barriers for electrons missed by 0.34 on average, their changes were no better than predicting none, and the gaps weren't scored.", "properties": {"barrier for holes": {"bar": "missed, with values 0.38 eV off on average against a bar of 0.34, though its error in a change is 0.17 where predicting no change has 0.49", "least_change_taken_as_resolved": "0.65 eV"}}, "failed": {"barrier for electrons": "an error in a change of 0.34 eV, against a bar of 0.17 and 0.33 for predicting no change"}}, "limits": "The atoms are at rest and the interfaces abrupt. Each layer is taken as coherent and uniform, whether or not it could be grown so. This method's gaps are mostly too small, by up to about 0.3 eV in cubic III–V compounds, 0.5 in cubic II–VI ones and 0.9 in ZnO, so it can close a narrow gap that is really open. Real interfaces between families mix and dope each other, which is left out. Against the centre of the top levels in cells of 256 atoms, in r²SCAN without spin–orbit coupling, an alloy's valence edge was mostly within 0.04 eV, but up to 0.12 too low in alloys of very unlike anions, whose highest, partly localised level lay up to 0.18 above it. The small cell also mixes the valleys, so the conduction edge can lie 0.3 eV above the cell's lowest level, and is then uncertain by about 0.1.", "definition": "A barrier is the step in energy that a carrier meets in passing from the first layer into the second, as the mean of the superlattice's two interfaces. For electrons it is the second layer's conduction edge less the first's, and for holes the first layer's valence edge less the second's.", "barriers_eV": {"HSE06": {"electrons": 0.667, "holes": -1.341}, "HSE06 with spin–orbit coupling": {"electrons": 0.667, "holes": -1.477}}, "alignment_as_calculated": "of type III (a broken gap), with electrons in the first layer and holes in the second, whose edges overlap by 0.07 eV (within the method's error of touching)", "first_layer": {"material": "Zn0.1875Cd0.8125Se", "cell": "one special quasirandom structure of 32 atoms", "unstrained_a_by_Vegards_law_A": 6.028, "mean_strain_in_plane_percent": 1.34, "strain_along_growth_axis_percent": -1.3, "mean_tensile_stress_in_plane_GPa": 1.2, "mean_bond_lengths_A": {"Cd–Se": 2.656, "Zn–Se": 2.488}, "band_gap_eV": {"HSE06": 1.488, "HSE06 with spin–orbit coupling": 1.403}, "HSE06_valleys_above_conduction_edge_eV": {"Γ": [0.0], "L": [1.71, 1.71, 1.86, 1.86], "X": [2.38, 2.38, 2.33], "Δ": [2.49, 2.49, 2.46]}, "splitting_of_top_two_valence_bands_from_its_parents_under_this_strain_eV": 0.091, "small_cells_own_highest_level_above_the_valence_edge_eV": 0.004, "structure_before_relaxing": {"cell_A": [[8.639, 0.0, 0.0], [0.0, 12.218, 0.0], [0.0, 0.0, 8.457]], "symbols": ["Zn", "Se", "Cd", "Se", "Cd", "Se", "Cd", "Se", "Zn", "Se", "Cd", "Se", "Cd", "Se", "Cd", "Se", "Cd", "Se", "Cd", "Se", "Cd", "Se", "Cd", "Se", "Zn", "Se", "Cd", "Se", "Cd", "Se", "Cd", "Se"], "positions_A": [[0.0, 0.0, 1.057], [0.0, 1.527, 3.171], [2.16, 3.054, 3.171], [2.16, 4.582, 1.057], [0.0, 0.0, 5.286], [0.0, 1.527, 7.4], [2.16, 3.054, 7.4], [2.16, 4.582, 5.286], [0.0, 6.109, 1.057], [0.0, 7.636, 3.171], [2.16, 9.164, 3.171], [2.16, 10.691, 1.057], [0.0, 6.109, 5.286], [0.0, 7.636, 7.4], [2.16, 9.164, 7.4], [2.16, 10.691, 5.286], [4.32, 0.0, 1.057], [4.32, 1.527, 3.171], [6.48, 3.054, 3.171], [6.48, 4.582, 1.057], [4.32, 0.0, 5.286], [4.32, 1.527, 7.4], [6.48, 3.054, 7.4], [6.48, 4.582, 5.286], [4.32, 6.109, 1.057], [4.32, 7.636, 3.171], [6.48, 9.164, 3.171], [6.48, 10.691, 1.057], [4.32, 6.109, 5.286], [4.32, 7.636, 7.4], [6.48, 9.164, 7.4], [6.48, 10.691, 5.286]]}, "structure_after_relaxing": {"cell_A": [[8.639, 0.0, 0.0], [0.0, 12.218, 0.0], [0.0, 0.0, 8.414]], "symbols": ["Zn", "Se", "Cd", "Se", "Cd", "Se", "Cd", "Se", "Zn", "Se", "Cd", "Se", "Cd", "Se", "Cd", "Se", "Cd", "Se", "Cd", "Se", "Cd", "Se", "Cd", "Se", "Zn", "Se", "Cd", "Se", "Cd", "Se", "Cd", "Se"], "positions_A": [[0.0, 0.004, 1.057], [-0.0, 1.47, 3.041], [2.133, 3.073, 3.075], [2.158, 4.802, 1.051], [-0.0, -0.017, 5.261], [-0.0, 1.469, 7.481], [2.131, 3.073, 7.44], [2.153, 4.564, 5.258], [0.0, 6.105, 1.055], [-0.0, 7.547, 3.047], [2.142, 9.115, 3.089], [2.041, 10.807, 1.05], [-0.0, 6.089, 5.259], [-0.0, 7.545, 7.472], [2.142, 9.113, 7.425], [2.16, 10.641, 5.258], [4.32, -0.026, 1.048], [4.32, 1.573, 3.143], [6.507, 3.073, 3.075], [6.481, 4.802, 1.051], [4.32, -0.023, 5.256], [4.32, 1.574, 7.368], [6.508, 3.073, 7.44], [6.486, 4.564, 5.258], [4.32, 6.115, 1.057], [4.32, 7.577, 3.042], [6.497, 9.115, 3.089], [6.598, 10.807, 1.05], [4.32, 6.096, 5.26], [4.32, 7.575, 7.48], [6.498, 9.113, 7.425], [6.479, 10.641, 5.258]]}}, "second_layer": {"material": "GaSb", "cell": "four atoms", "unstrained_a_by_Vegards_law_A": 6.109, "mean_strain_in_plane_percent": 0.0, "strain_along_growth_axis_percent": 0.0, "mean_tensile_stress_in_plane_GPa": -0.1, "mean_bond_lengths_A": {"Ga–Sb": 2.645}, "band_gap_eV": {"HSE06": 0.815, "HSE06 with spin–orbit coupling": 0.593}, "HSE06_valleys_above_conduction_edge_eV": {"Γ": [-0.0], "L": [0.19, 0.19, 0.19, 0.19], "Δ": [0.55, 0.55, 0.55], "X": [0.6, 0.6, 0.6]}, "r2SCAN_splitting_of_top_two_valence_bands_eV": 0.0, "structure_before_relaxing": {"cell_A": [[4.32, 0.0, 0.0], [0.0, 6.109, 0.0], [0.0, 0.0, 4.32]], "symbols": ["Ga", "Sb", "Ga", "Sb"], "positions_A": [[0.0, 0.0, 1.08], [0.0, 1.527, 3.24], [2.16, 3.054, 3.24], [2.16, 4.582, 1.08]]}, "structure_after_relaxing": {"cell_A": [[4.32, 0.0, 0.0], [0.0, 6.109, 0.0], [0.0, 0.0, 4.32]], "symbols": ["Ga", "Sb", "Ga", "Sb"], "positions_A": [[0.0, 0.0, 1.08], [0.0, 1.527, 3.24], [2.16, 3.054, 3.24], [2.16, 4.582, 1.08]]}}, "superlattice_before_relaxing": {"cell_A": [[8.639, 0.0, 0.0], [0.0, 12.218, 0.0], [0.0, 0.0, 34.106]], "symbols": ["Zn", "Se", "Cd", "Se", "Cd", "Se", "Cd", "Se", "Zn", "Se", "Cd", "Se", "Cd", "Se", "Cd", "Se", "Cd", "Se", "Cd", "Se", "Cd", "Se", "Cd", "Se", "Zn", "Se", "Cd", "Se", "Cd", "Se", "Cd", "Se", "Zn", "Se", "Cd", "Se", "Cd", "Se", "Cd", "Se", "Zn", "Se", "Cd", "Se", "Cd", "Se", "Cd", "Se", "Cd", "Se", "Cd", "Se", "Cd", "Se", "Cd", "Se", "Zn", "Se", "Cd", "Se", "Cd", "Se", "Cd", "Se", "Ga", "Sb", "Ga", "Sb", "Ga", "Sb", "Ga", "Sb", "Ga", "Sb", "Ga", "Sb", "Ga", "Sb", "Ga", "Sb", "Ga", "Sb", "Ga", "Sb", "Ga", "Sb", "Ga", "Sb", "Ga", "Sb", "Ga", "Sb", "Ga", "Sb", "Ga", "Sb", "Ga", "Sb", "Ga", "Sb", "Ga", "Sb", "Ga", "Sb", "Ga", "Sb", "Ga", "Sb", "Ga", "Sb", "Ga", "Sb", "Ga", "Sb", "Ga", "Sb", "Ga", "Sb", "Ga", "Sb", "Ga", "Sb", "Ga", "Sb", "Ga", "Sb", "Ga", "Sb"], "positions_A": [[0.0, 0.004, 1.057], [0.0, 1.47, 3.041], [2.133, 3.073, 3.075], [2.158, 4.802, 1.051], [8.639, 12.201, 5.261], [0.0, 1.469, 7.481], [2.131, 3.073, 7.44], [2.153, 4.564, 5.258], [0.0, 6.105, 1.055], [0.0, 7.547, 3.047], [2.142, 9.115, 3.089], [2.041, 10.807, 1.05], [8.639, 6.089, 5.259], [0.0, 7.545, 7.472], [2.142, 9.113, 7.425], [2.16, 10.641, 5.258], [4.32, 12.192, 1.048], [4.32, 1.573, 3.143], [6.507, 3.073, 3.075], [6.481, 4.802, 1.051], [4.32, 12.195, 5.256], [4.32, 1.574, 7.368], [6.508, 3.073, 7.44], [6.486, 4.564, 5.258], [4.32, 6.115, 1.057], [4.32, 7.577, 3.042], [6.497, 9.115, 3.089], [6.598, 10.807, 1.05], [4.32, 6.096, 5.26], [4.32, 7.575, 7.48], [6.498, 9.113, 7.425], [6.479, 10.641, 5.258], [0.0, 0.004, 9.47], [0.0, 1.47, 11.455], [2.133, 3.073, 11.488], [2.158, 4.802, 9.465], [8.639, 12.201, 13.674], [0.0, 1.469, 15.895], [2.131, 3.073, 15.854], [2.153, 4.564, 13.671], [0.0, 6.105, 9.469], [0.0, 7.547, 11.461], [2.142, 9.115, 11.503], [2.041, 10.807, 9.464], [8.639, 6.089, 13.673], [0.0, 7.545, 15.886], [2.142, 9.113, 15.839], [2.16, 10.641, 13.672], [4.32, 12.192, 9.462], [4.32, 1.573, 11.557], [6.507, 3.073, 11.488], [6.481, 4.802, 9.465], [4.32, 12.195, 13.67], [4.32, 1.574, 15.782], [6.508, 3.073, 15.854], [6.486, 4.564, 13.671], [4.32, 6.115, 9.471], [4.32, 7.577, 11.456], [6.497, 9.115, 11.503], [6.598, 10.807, 9.464], [4.32, 6.096, 13.674], [4.32, 7.575, 15.894], [6.498, 9.113, 15.839], [6.479, 10.641, 13.672], [0.0, -0.0, 17.907], [0.0, 1.527, 20.067], [2.16, 3.054, 20.067], [2.16, 4.582, 17.907], [0.0, -0.0, 22.227], [0.0, 1.527, 24.387], [2.16, 3.054, 24.387], [2.16, 4.582, 22.227], [0.0, -0.0, 26.547], [0.0, 1.527, 28.707], [2.16, 3.054, 28.707], [2.16, 4.582, 26.547], [0.0, -0.0, 30.867], [0.0, 1.527, 33.026], [2.16, 3.054, 33.026], [2.16, 4.582, 30.867], [0.0, 6.109, 17.907], [0.0, 7.636, 20.067], [2.16, 9.164, 20.067], [2.16, 10.691, 17.907], [0.0, 6.109, 22.227], [0.0, 7.636, 24.387], [2.16, 9.164, 24.387], [2.16, 10.691, 22.227], [0.0, 6.109, 26.547], [0.0, 7.636, 28.707], [2.16, 9.164, 28.707], [2.16, 10.691, 26.547], [0.0, 6.109, 30.867], [0.0, 7.636, 33.026], [2.16, 9.164, 33.026], [2.16, 10.691, 30.867], [4.32, -0.0, 17.907], [4.32, 1.527, 20.067], [6.48, 3.054, 20.067], [6.48, 4.582, 17.907], [4.32, -0.0, 22.227], [4.32, 1.527, 24.387], [6.48, 3.054, 24.387], [6.48, 4.582, 22.227], [4.32, -0.0, 26.547], [4.32, 1.527, 28.707], [6.48, 3.054, 28.707], [6.48, 4.582, 26.547], [4.32, -0.0, 30.867], [4.32, 1.527, 33.026], [6.48, 3.054, 33.026], [6.48, 4.582, 30.867], [4.32, 6.109, 17.907], [4.32, 7.636, 20.067], [6.48, 9.164, 20.067], [6.48, 10.691, 17.907], [4.32, 6.109, 22.227], [4.32, 7.636, 24.387], [6.48, 9.164, 24.387], [6.48, 10.691, 22.227], [4.32, 6.109, 26.547], [4.32, 7.636, 28.707], [6.48, 9.164, 28.707], [6.48, 10.691, 26.547], [4.32, 6.109, 30.867], [4.32, 7.636, 33.026], [6.48, 9.164, 33.026], [6.48, 10.691, 30.867]]}, "superlattice_after_relaxing": {"cell_A": [[8.639, 0.0, 0.0], [0.0, 12.218, 0.0], [0.0, 0.0, 34.106]], "symbols": ["Zn", "Se", "Cd", "Se", "Cd", "Se", "Cd", "Se", "Zn", "Se", "Cd", "Se", "Cd", "Se", "Cd", "Se", "Cd", "Se", "Cd", "Se", "Cd", "Se", "Cd", "Se", "Zn", "Se", "Cd", "Se", "Cd", "Se", "Cd", "Se", "Zn", "Se", "Cd", "Se", "Cd", "Se", "Cd", "Se", "Zn", "Se", "Cd", "Se", "Cd", "Se", "Cd", "Se", "Cd", "Se", "Cd", "Se", "Cd", "Se", "Cd", "Se", "Zn", "Se", "Cd", "Se", "Cd", "Se", "Cd", "Se", "Ga", "Sb", "Ga", "Sb", "Ga", "Sb", "Ga", "Sb", "Ga", "Sb", "Ga", "Sb", "Ga", "Sb", "Ga", "Sb", "Ga", "Sb", "Ga", "Sb", "Ga", "Sb", "Ga", "Sb", "Ga", "Sb", "Ga", "Sb", "Ga", "Sb", "Ga", "Sb", "Ga", "Sb", "Ga", "Sb", "Ga", "Sb", "Ga", "Sb", "Ga", "Sb", "Ga", "Sb", "Ga", "Sb", "Ga", "Sb", "Ga", "Sb", "Ga", "Sb", "Ga", "Sb", "Ga", "Sb", "Ga", "Sb", "Ga", "Sb", "Ga", "Sb", "Ga", "Sb"], "positions_A": [[0.0, -0.095, 0.982], [0.0, 1.279, 3.038], [2.137, 2.874, 2.998], [2.16, 4.637, 0.965], [8.639, 12.011, 5.252], [-0.0, 1.29, 7.453], [2.135, 2.889, 7.384], [2.153, 4.369, 5.19], [0.0, 6.015, 0.968], [0.0, 7.35, 3.04], [2.143, 8.915, 3.025], [2.045, 10.643, 0.98], [8.639, 5.893, 5.254], [-0.0, 7.365, 7.451], [2.142, 8.935, 7.367], [2.16, 10.453, 5.192], [4.32, 12.104, 0.957], [4.32, 1.376, 3.147], [6.502, 2.874, 2.998], [6.48, 4.637, 0.965], [4.32, 12.004, 5.262], [4.32, 1.383, 7.371], [6.504, 2.889, 7.384], [6.487, 4.368, 5.19], [4.32, 6.025, 0.978], [4.32, 7.38, 3.045], [6.496, 8.915, 3.025], [6.595, 10.644, 0.98], [4.32, 5.895, 5.256], [4.32, 7.398, 7.452], [6.498, 8.934, 7.367], [6.479, 10.452, 5.192], [-0.0, -0.179, 9.435], [-0.0, 1.291, 11.415], [2.134, 2.89, 11.434], [2.16, 4.617, 9.412], [8.639, 11.989, 13.612], [-0.0, 1.332, 15.804], [2.156, 2.928, 15.865], [2.156, 4.362, 13.631], [-0.0, 5.919, 9.443], [0.0, 7.34, 11.45], [2.138, 8.913, 11.44], [2.041, 10.622, 9.415], [8.639, 5.881, 13.675], [0.0, 7.47, 15.83], [2.164, 9.056, 15.859], [2.16, 10.452, 13.597], [4.32, 12.009, 9.48], [4.32, 1.389, 11.58], [6.505, 2.89, 11.434], [6.479, 4.617, 9.412], [4.32, 11.982, 13.681], [4.32, 1.343, 15.844], [6.483, 2.928, 15.865], [6.484, 4.362, 13.631], [4.32, 5.934, 9.434], [4.32, 7.383, 11.425], [6.501, 8.913, 11.44], [6.599, 10.622, 9.415], [4.32, 5.883, 13.635], [4.32, 7.458, 15.813], [6.476, 9.056, 15.859], [6.48, 10.452, 13.597], [0.0, 0.105, 17.966], [-0.0, 1.724, 20.072], [2.158, 3.254, 20.141], [2.159, 4.72, 17.965], [0.0, 0.188, 22.237], [0.0, 1.715, 24.408], [2.158, 3.244, 24.445], [2.159, 4.773, 22.292], [0.0, 0.187, 26.571], [0.0, 1.71, 28.736], [2.164, 3.234, 28.755], [2.159, 4.771, 26.601], [0.0, 0.206, 30.912], [0.0, 1.648, 33.123], [2.136, 3.209, 33.024], [2.155, 4.783, 30.9], [-0.0, 6.218, 17.972], [0.0, 7.833, 20.076], [2.159, 9.359, 20.142], [2.162, 10.83, 17.97], [-0.0, 6.298, 22.236], [0.0, 7.823, 24.402], [2.16, 9.348, 24.446], [2.16, 10.88, 22.294], [0.0, 6.3, 26.564], [0.0, 7.841, 28.713], [2.165, 9.36, 28.763], [2.161, 10.881, 26.597], [-0.0, 6.31, 30.856], [0.0, 7.707, 33.078], [2.136, 9.253, 33.027], [2.159, 10.882, 30.932], [4.32, 0.109, 17.988], [4.32, 1.729, 20.082], [6.481, 3.254, 20.141], [6.481, 4.72, 17.965], [4.32, 0.188, 22.237], [4.32, 1.721, 24.398], [6.481, 3.244, 24.445], [6.48, 4.773, 22.292], [4.32, 0.187, 26.547], [4.32, 1.704, 28.706], [6.476, 3.234, 28.755], [6.48, 4.771, 26.601], [4.32, 0.206, 30.878], [4.32, 1.734, 33.019], [6.504, 3.209, 33.024], [6.485, 4.783, 30.9], [4.32, 6.216, 17.964], [4.32, 7.832, 20.073], [6.48, 9.359, 20.142], [6.478, 10.83, 17.97], [4.32, 6.298, 22.238], [4.32, 7.822, 24.409], [6.48, 9.348, 24.446], [6.479, 10.88, 22.294], [4.32, 6.298, 26.575], [4.32, 7.826, 28.737], [6.475, 9.36, 28.763], [6.478, 10.881, 26.598], [4.32, 6.315, 30.907], [4.32, 7.755, 33.118], [6.504, 9.253, 33.027], [6.481, 10.882, 30.932]]}, "run_times": ["r²SCAN+rVV10 relaxation of a strained layer in VASP, 2 runs (4 to 32 atoms): 118 to 1,602 s each on 16 vCPUs (AMD EPYC).", "r²SCAN and HSE06 levels of a strained layer in VASP, 2 runs (4 to 32 atoms): 167 to 2,187 s each on 16 vCPUs (Intel Xeon).", "r²SCAN levels of a strained layer, without and with spin–orbit coupling, in VASP, 2 runs (4 to 32 atoms): 142 to 615 s each on 16 vCPUs (AMD EPYC).", "r²SCAN relaxation of the superlattice in VASP, 2 runs (128 atoms): 1,627 to 4,565 s each on 60 vCPUs (AMD EPYC, Intel Xeon)."]}